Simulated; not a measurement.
{"formula": "K2MgZrSe4", "space_group": "P2/m", "property": "band gap", "method": {"name": "HSE06, without phonons or spin–orbit coupling, but for the values that name the coupling", "program": "dft", "known_error": "In our tests on 150 semiconductors to which it gave 1 to 4 eV, HSE06 missed the measured gap by 0.3 eV on average, and was up to about 1 eV too narrow in ionic ones."}, "notes": ["The change that spin–orbit coupling makes to the gap is from HSE06 made self-consistent with it.", "In our tests on 16 gaps under 4 eV, HSE06 with the coupling was 0.2 eV narrower than measured on average, and it can be 1 eV narrower in an ionic crystal."], "structure": {"cell": {"a": 6.924, "b": 3.983, "c": 7.846, "beta": 107.21}, "sites": [["K", "1a", 0, 0, 0], ["K", "1e", 0.5, 0.5, 0], ["Mg", "1f", 0, 0.5, 0.5], ["Zr", "1g", 0.5, 0, 0.5], ["Se", "2m", 0.2379, 0, 0.6943], ["Se", "2n", 0.2732, 0.5, 0.2991]], "relaxed_in": "r²SCAN+rVV10", "starting_structure": "a calculated one from the Alexandria database"}, "values": {"band_gap_eV": 1.58, "gap_type": "direct", "valence_top_at": "Γ", "conduction_bottom_at": "Γ", "least_direct_gap_eV": 1.58, "band_gap_with_spin_orbit_eV": 1.43, "least_direct_gap_with_spin_orbit_eV": 1.43}, "ground_state": {"method": "r²SCAN+rVV10", "program": "dft", "energy_above_hull_meV_per_atom": 0, "band_gap_eV": 1.12, "magnetic_order": "none"}, "run_times": {"this_property": ["HSE06 single point with band energies, 2 runs (8 atoms): 11 s (45 k-points, bands at 8 k-points) and 30 s (72 k-points, bands at 6 k-points) on 16 vCPUs.", "r²SCAN+SOC single point with band energies (8 atoms, 32 k-points, with a search for the band edges over many further k-points): 11 s on 16 vCPUs (Intel Xeon).", "HSE06+SOC single point (8 atoms, 45 k-points): 3.1 min on 16 vCPUs (Intel Xeon).", "r²SCAN single point, 2 runs (8 atoms): 9 s (48 k-points) and 21 s (200 k-points) on 4 vCPUs (Intel Xeon).", "r²SCAN single point with band energies, 2 runs (8 atoms, 48 k-points): 17 s (bands at 116 k-points) and 17 s (bands at 25 k-points) on 4 vCPUs (Intel Xeon).", "Together these used 67 vCPU-minutes."]}}